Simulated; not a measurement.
{"formula": "ScRh2Si2", "space_group": "I4/mmm", "property": "surface energy and work function", "of": {"face": "(0 0 1)", "termination": "half a plane of Sc, with Si at 1.17 Å beneath it as cut"}, "method": {"name": "r²SCAN on a slab", "program": "dft", "known_error": "In our r²SCAN tests, work functions were 0.2 eV too low on average and up to 0.7 (37 faces of 16 crystals), and five elements' mean surface energies within 21% of measurement; compounds' are untested."}, "notes": ["The surface stress is rough: in our test on one face of a metal, it went from 0.8 to 1.9 N/m with the mesh and the thickness.", "The cut leaves half of one plane on each side, and a face that ends in a whole plane can have very different values.", "The cut breaks 25.4 Sc–Rh (3.15 Å), 25.4 Sc–Si (3.04 Å) and 6.4 Si–Si (2.34 Å) bonds per nm², for the two new faces together.", "The slab is bare and stoichiometric. A learned potential (PET-OMat) chose its cut and starting positions, from which r²SCAN relaxed it. A reconstruction may have been missed, and no other thickness was tried."], "structure": {"cell": {"a": 3.968, "c": 9.773}, "sites": [["Sc", "2a", 0, 0, 0], ["Rh", "4d", 0, 0.5, 0.25], ["Si", "4e", 0, 0, 0.3803]], "relaxed_in": "r²SCAN", "starting_structure": "a calculated one, made by putting other elements into a structure from the Materials Project or the Crystallography Open Database and relaxing it with the learned potential PET-OMat", "slab": {"atoms": 30, "thickness_A": 14.7, "surface_cell": {"a": 3.97, "b": 7.94, "gamma": 90.0}}}, "values": {"surface_energy_J_per_m2": 1.67, "work_function_eV": 3.31, "tensile_surface_stress_averaged_over_directions_N_per_m": 0.2, "outer_atoms_move_out_from_slab_middle_A": {"Sc": -0.5}}, "ground_state": {"method": "r²SCAN", "program": "dft", "energy_above_hull_meV_per_atom": 0, "magnetic_order": "none"}, "notes_on_the_results": {"notes": ["Another cut of this face gives 1.63 J/m², as the mean of its two sides."]}, "run_times": {"this_property": ["The learned potential PET-OMat, first guess at the structure, which DFT may not use (5 atoms): 10 s on 4 vCPUs (AMD EPYC).", "The learned potential PET-OMat, screening and relaxations of candidate slabs, 3 runs (at most 112 atoms): from 40 s (1 face) to 2.5 min (13 faces) on 16 vCPUs (AMD EPYC), summing to 3.9 min.", "r²SCAN relaxation in a fixed cell, 5 runs (cell with vacuum): from 17 s (15 atoms, 100 k-points, 5 steps) to 97 s (30 atoms, 50 k-points, 5 steps) on 16 vCPUs (Intel Xeon), summing to 4.3 min.", "r²SCAN single point, 4 runs: from 15 s (5 atoms, 14×14×14 k-mesh) to 59 s (5 atoms, 2,548 k-points) on 4 vCPUs (Intel Xeon), summing to 2.8 min.", "r²SCAN single point, 6 runs: from 16 s (10 atoms, 1,372 k-points) to 1.8 min (40 atoms, 84 k-points, cell with vacuum) on 16 vCPUs (Intel Xeon), summing to 5.5 min.", "Together these used 3.8 vCPU-hours.", "These runs were for 5 cuts of its faces together."]}}